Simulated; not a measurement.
{"formula": "NbMnNi14", "space_group": "P4/mmm", "property": "electric field gradients and quadrupole couplings", "method": {"name": "r²SCAN", "program": "our DFT code", "known_error": "In our tests on 74 crystals, none a known magnet or with a U, 83 quadrupole couplings lay typically 10% from the measured ones, but small ones can be far off, and in four salts with nearly degenerate d orbitals Fe's Mössbauer splittings were mostly 1.6 to 3 times too large."}, "notes": ["The gradients are for atoms at rest. Vzz is the tensor's principal value of largest size. A coupling is the size of eQVzz/h, for the isotope's tabulated quadrupole moment Q (Stone, IAEA, INDC(NDS)-0833, 2021). A site's number counts its element's sites in the structure's order.", "The gradients are those of the magnetic state, whose order, uneven filling of the orbitals or slight distortion can give a site a gradient or an asymmetry that the structure's symmetry forbids. Where it makes a site's atoms differ, the largest is given. An NQR line leaves out the hyperfine field of that order, which would split it.", "The remaining notes are on the crystal's structure and ground state.", "r²SCAN can give a metal moments that are too large, or that the real one lacks, and can choose the wrong order."], "caution": "Some of these results are doubtful; see the notes after them.", "structure": {"cell": {"a": 5.012, "c": 7.073}, "sites": [["Nb", "1a", 0, 0, 0], ["Mn", "1c", 0.5, 0.5, 0], ["Ni", "1b", 0, 0, 0.5], ["Ni", "1d", 0.5, 0.5, 0.5], ["Ni", "2e", 0, 0.5, 0.5], ["Ni", "2f", 0, 0.5, 0], ["Ni", "8r", 0.2516, 0.2516, 0.2583]], "relaxed_in": "r²SCAN", "starting_structure": "a calculated one from the Alexandria database"}, "values": {"sites": {"Nb": {"Vzz_1e21_V_per_m2": -2.32, "asymmetry": 0.0, "Vzz_axis": "along c", "isotope": "93Nb", "quadrupole_coupling_size_MHz": 18.0, "highest_NQR_line_MHz": 2.99}, "Mn": {"Vzz_1e21_V_per_m2": -0.72, "asymmetry": 0.0, "isotope": "55Mn", "quadrupole_coupling_size_MHz": 5.76, "highest_NQR_line_MHz": 1.73}, "Ni1": {"Vzz_1e21_V_per_m2": 0.12, "asymmetry": 0.0, "isotope": "61Ni", "quadrupole_coupling_size_MHz": 0.461, "highest_NQR_line_MHz": 0.231}, "Ni2": {"Vzz_1e21_V_per_m2": -2.3, "asymmetry": 0.0, "isotope": "61Ni", "quadrupole_coupling_size_MHz": 9.01, "highest_NQR_line_MHz": 4.5}, "Ni3": {"Vzz_1e21_V_per_m2": -1.41, "asymmetry": 0.75, "isotope": "61Ni", "quadrupole_coupling_size_MHz": 5.53, "highest_NQR_line_MHz": 3.01}, "Ni4": {"Vzz_1e21_V_per_m2": 3.86, "asymmetry": 0.18, "isotope": "61Ni", "quadrupole_coupling_size_MHz": 15.1, "highest_NQR_line_MHz": 7.6}, "Ni5": {"Vzz_1e21_V_per_m2": 1.0, "asymmetry": 0.31, "isotope": "61Ni", "quadrupole_coupling_size_MHz": 3.92, "highest_NQR_line_MHz": 1.99}}}, "ground_state": {"method": "r²SCAN", "program": "our DFT code", "energy_above_hull_meV_per_atom": 45, "magnetic_order": "ferromagnetic"}, "notes_on_the_results": {"notes": ["By Löwdin's projections, Nb's d orbitals hold 4.51 electrons, and dxy + dx²−y² − (dxz + dyz)/2 − dz² is −0.03, with z along the axis of Vzz. These counts move charge from anions to cations, so they compare only between sites with like neighbours, and to about 0.03 electron. A positive imbalance makes Vzz more positive, but uneven p orbitals, which aren't counted, often outweigh it.", "The gradient at Ni1, Ni2, Ni3, Ni4 and Ni5 is less sure than the known error says. In our repeats of gradients over 0.3 × 10²¹ V/m² that passed our other checks, our DFT code's and VASP's sizes differed by over a quarter at 17 of 48 sites of Ni and 12 of 44 of Ir, against 4% of all others.", "At Mn, Ni1, Ni2, Ni3, Ni4 and Ni5, a coarser mesh of k-points may change the gradient by up to a quarter, or by 0.04 × 10²¹ V/m² where it is small."]}, "run_times": {"this_property": ["Our DFT code, r²SCAN single point with electric field gradients, 2 runs (16 atoms, spin-polarised): 86 s (490 k-points) and 2.0 min (1,134 k-points) on 16 vCPUs (Intel Xeon).", "Our DFT code, r²SCAN single point (16 atoms, 1,210 k-points, spin-polarised): 2.1 min on 16 vCPUs (Intel Xeon).", "Together these used 90 vCPU-minutes."]}}